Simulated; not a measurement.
{"formula": "C18H11N3O2", "space_group": "P1", "property": "relaxed structure and formation energy", "method": {"name": "r²SCAN+rVV10", "program": "dft", "known_error": "On molecular and organic crystals with hydrogen in our tests, none with a Hubbard U, it put 14 formation energies 0.1 eV per atom below their measured enthalpies, and made volumes 5% too small, on average. Its competing phases and elements may have used any of our builds. Put on one zero, their energies agreed within 0.13 meV per atom in nine of ten, but about one magnetic run in fifty ended in another state."}, "notes": ["The hull is built from a list of measured and predicted phases of these elements, in the same method. Most of those were relaxed by a learned potential and then loosely by DFT, which in a few left the potential's cell as it was.", "The formation energy leaves out zero-point energy, which matters with so much hydrogen.", "The cohesive energy is relative to free atoms, and not to free molecules.", "An organic compound can lie far above the hull and still keep, since its bonds change only over high barriers.", "The groups are judged by their atoms' distances, and leave out bonds to metals.", "A label such as C1 counts that element's sites, in the structure's order.", "The formation energy is relative to graphite, H₂ molecules, O₂ molecules and N₂ molecules.", "Our list of phases has no other structure of this formula, so none was compared."], "caution": "Some of these results are doubtful; see the notes after them.", "structure": {"cell": {"a": 6.067, "b": 8.456, "c": 14.005, "alpha": 85.55, "beta": 83.75, "gamma": 75.73}, "sites": [["C", "1a", 0, 0, 0], ["C", "1a", 0.0015, 0.7629, 0.8147], ["C", "1a", 0.0182, 0.511, 0.6167], ["C", "1a", 0.0345, 0.3615, 0.2378], ["C", "1a", 0.0556, 0.5099, 0.2845], ["C", "1a", 0.0915, 0.5974, 0.5383], ["C", "1a", 0.1241, 0.946, 0.6521], ["C", "1a", 0.161, 0.3978, 0.6781], ["C", "1a", 0.1742, 0.3374, 0.0717], ["C", "1a", 0.2023, 0.0619, 0.2537], ["C", "1a", 0.2247, 0.7308, 0.7717], ["C", "1a", 0.2588, 0.2195, 0.2264], ["C", "1a", 0.2886, 0.8217, 0.6913], ["C", "1a", 0.3243, 0.5949, 0.5044], ["C", "1a", 0.3403, 0.2313, 0.1179], ["C", "1a", 0.375, 0.3091, 0.6503], ["C", "1a", 0.4353, 0.233, 0.2863], ["C", "1a", 0.4717, 0.3022, 0.5465], ["C", "1a", 0.5062, 0.4673, 0.5117], ["C", "1a", 0.5315, 0.2007, 0.7088], ["C", "1a", 0.5628, 0.1458, 0.0772], ["C", "1a", 0.6127, 0.601, 0.1797], ["C", "1a", 0.6489, 0.0142, 0.5075], ["C", "1a", 0.6519, 0.652, 0.2653], ["C", "1a", 0.6539, 0.2058, 0.9887], ["C", "1a", 0.6929, 0.157, 0.5485], ["C", "1a", 0.696, 0.0082, 0.1242], ["C", "1a", 0.7184, 0.114, 0.6572], ["C", "1a", 0.7835, 0.5145, 0.112], ["C", "1a", 0.8403, 0.8902, 0.777], ["C", "1a", 0.8708, 0.6345, 0.3001], ["C", "1a", 0.8716, 0.1354, 0.9509], ["C", "1a", 0.8928, 0.1949, 0.4927], ["C", "1a", 0.8977, 0.9838, 0.6947], ["C", "1a", 0.9126, 0.9329, 0.0851], ["C", "1a", 0.9848, 0.4131, 0.1353], ["H", "1a", 0.094, 0.3827, 0.7526], ["H", "1a", 0.1739, 0.0147, 0.5885], ["H", "1a", 0.1837, 0.3623, -0.0053], ["H", "1a", 0.2184, 0.5153, 0.3078], ["H", "1a", 0.3534, 0.2704, 0.5021], ["H", "1a", 0.3556, 0.7084, 0.4707], ["H", "1a", 0.463, 0.7928, 0.6589], ["H", "1a", 0.4423, 0.6462, 0.1564], ["H", "1a", 0.5014, 0.1881, 0.7864], ["H", "1a", 0.508, 0.7315, 0.3044], ["H", "1a", 0.5553, 0.3125, 0.9516], ["H", "1a", 0.6311, 0.9573, 0.1916], ["H", "1a", 0.677, 0.4826, 0.489], ["H", "1a", 0.6662, 0.9149, 0.81], ["H", "1a", 0.7507, 0.5321, 0.0367], ["H", "1a", 0.8373, 0.5434, 0.6406], ["H", "1a", 0.8878, 0.7336, 0.3413], ["H", "1a", 0.8972, 0.3139, 0.2771], ["H", "1a", 0.9446, 0.1835, 0.8844], ["H", "1a", 0.9562, 0.6883, 0.8764], ["H", "1a", 0.9616, 0.6907, 0.5051], ["H", "1a", 1.0143, 0.8267, 0.1214], ["O", "1a", 0.317, 0.0099, 0.8961], ["O", "1a", 0.3229, 0.5007, 0.8711], ["O", "1a", 0.3342, 0.7974, 0.9947], ["O", "1a", 0.5953, 0.5815, 0.7835], ["N", "1a", 0.0503, 0.2223, 0.4472], ["N", "1a", 0.1558, 0.9387, 0.2748], ["N", "1a", 0.2321, 0.9309, 0.9615], ["N", "1a", 0.3926, 0.5961, 0.8113], ["N", "1a", 0.5777, 0.2415, 0.3323], ["N", "1a", 0.6066, 0.9011, 0.4798]], "relaxed_in": "r²SCAN+rVV10", "before_relaxation": {"source": "a measured one from the Crystallography Open Database", "space_group": "P1", "cell": {"a": 6.141, "b": 8.679, "c": 14.219, "alpha": 84.7, "beta": 83.15, "gamma": 74.52}, "sites": [["C", "1a", 0, 0, 0], ["C", "1a", 0.002, 0.7611, 0.8095], ["C", "1a", 0.0282, 0.5105, 0.6124], ["C", "1a", 0.0394, 0.3649, 0.2354], ["C", "1a", 0.0592, 0.5075, 0.2823], ["C", "1a", 0.1036, 0.594, 0.5364], ["C", "1a", 0.1251, 0.9438, 0.6523], ["C", "1a", 0.168, 0.3974, 0.6749], ["C", "1a", 0.1828, 0.3429, 0.0714], ["C", "1a", 0.2049, 0.0682, 0.2488], ["C", "1a", 0.224, 0.7304, 0.7687], ["C", "1a", 0.2618, 0.2238, 0.2235], ["C", "1a", 0.2878, 0.8205, 0.6902], ["C", "1a", 0.3365, 0.5877, 0.504], ["C", "1a", 0.3444, 0.2381, 0.1169], ["C", "1a", 0.3776, 0.306, 0.6475], ["C", "1a", 0.4385, 0.2316, 0.2839], ["C", "1a", 0.4756, 0.2985, 0.5451], ["C", "1a", 0.5145, 0.4587, 0.5102], ["C", "1a", 0.5361, 0.1977, 0.7053], ["C", "1a", 0.5702, 0.1502, 0.0762], ["C", "1a", 0.6216, 0.6047, 0.1796], ["C", "1a", 0.6499, 0.0127, 0.508], ["C", "1a", 0.6591, 0.6518, 0.2629], ["C", "1a", 0.666, 0.2116, 0.9915], ["C", "1a", 0.6932, 0.153, 0.5479], ["C", "1a", 0.695, 0.0099, 0.1204], ["C", "1a", 0.7186, 0.1114, 0.655], ["C", "1a", 0.7934, 0.5213, 0.1117], ["C", "1a", 0.8425, 0.886, 0.7719], ["C", "1a", 0.8776, 0.6323, 0.2967], ["C", "1a", 0.8807, 0.1378, 0.9535], ["C", "1a", 0.8955, 0.187, 0.4916], ["C", "1a", 0.8992, 0.9802, 0.6924], ["C", "1a", 0.9108, 0.9325, 0.0817], ["C", "1a", 0.9906, 0.4186, 0.1345], ["H", "1a", 0.1098, 0.3861, 0.7394], ["H", "1a", 0.1667, 0.0056, 0.5978], ["H", "1a", 0.1938, 0.3649, 0.0045], ["H", "1a", 0.2008, 0.5095, 0.302], ["H", "1a", 0.3659, 0.2728, 0.5062], ["H", "1a", 0.3676, 0.6839, 0.4755], ["H", "1a", 0.4411, 0.7977, 0.663], ["H", "1a", 0.4686, 0.6288, 0.165], ["H", "1a", 0.5134, 0.1884, 0.7726], ["H", "1a", 0.5294, 0.7026, 0.3029], ["H", "1a", 0.5812, 0.3058, 0.9598], ["H", "1a", 0.6318, 0.9667, 0.1777], ["H", "1a", 0.6645, 0.4688, 0.4925], ["H", "1a", 0.6903, 0.9091, 0.8003], ["H", "1a", 0.7673, 0.5391, 0.0465], ["H", "1a", 0.8685, 0.5282, 0.6257], ["H", "1a", 0.8946, 0.7151, 0.3322], ["H", "1a", 0.9125, 0.3233, 0.2694], ["H", "1a", 0.9458, 0.1806, 0.8965], ["H", "1a", 0.961, 0.6966, 0.8628], ["H", "1a", 0.9915, 0.6639, 0.5006], ["H", "1a", 0.9944, 0.8353, 0.1109], ["O", "1a", 0.322, 0.0011, 0.8984], ["O", "1a", 0.326, 0.5013, 0.8664], ["O", "1a", 0.3259, 0.7907, 0.9918], ["O", "1a", 0.5942, 0.5818, 0.7813], ["N", "1a", 0.0514, 0.2119, 0.4476], ["N", "1a", 0.1589, 0.9496, 0.2669], ["N", "1a", 0.2327, 0.9251, 0.9612], ["N", "1a", 0.3943, 0.5959, 0.808], ["N", "1a", 0.5781, 0.2365, 0.3283], ["N", "1a", 0.6106, 0.903, 0.4823]]}}, "values": {"formation_energy_eV_per_atom": 0.113, "energy_above_hull_meV_per_atom": 413, "cohesive_energy_eV_per_atom": 5.32, "band_gap_eV": 1.33, "gap_is_direct": true, "least_direct_gap_eV": 1.33, "density_g_per_cm3": 1.45, "volume_Å3_per_atom": 10.17, "magnetic_order": "none", "covalent_groups_of_non_metals_per_formula_unit": {"C18H11N3O2": 1}, "dimensions_of_bonding": 0, "is_polar": true, "nearest_neighbours_Å": {"C–H": 1.08, "C–N": 1.15, "O–N": 1.23, "C–C": 1.35}, "neighbours": {"C1 and C11": "2 C at 1.39 Å and 1 N at 1.45 Å", "C2, C3, C5, C6, C7, C8, C9, C13, C14, C19, C20, C22, C24, C25, C27, C29, C30, C31, C32 and C35": "1 H at 1.08 to 1.09 Å and 2 C at 1.35 to 1.50 Å (C–C–C 113 to 127°)", "C4 and C18": "1 H at 1.09 Å and 3 C at 1.50 to 1.58 Å", "C10, C17, C23 and C33": "1 N at 1.15 Å and 1 C at 1.46 to 1.47 Å (N–C–C 176 to 179°)", "C12 and C26": "4 C at 1.46 to 1.58 Å", "C15, C16, C28 and C36": "3 C at 1.36 to 1.55 Å", "C21 and C34": "3 C at 1.40 to 1.45 Å", "H1, H2, H3, H4, H5, H6, H7, H8, H9, H10, H11, H12, H13, H14, H15, H16, H17, H18, H19, H20, H21 and H22": "1 C at 1.08 to 1.09 Å", "O1, O2, O3 and O4": "1 N at 1.23 Å", "N1, N2, N5 and N6": "1 C at 1.15 Å", "N3 and N4": "2 O at 1.23 Å (123° apart) and 1 C at 1.45 Å"}, "lowest_mixture_of_other_formulas": [{"formula": "C", "share_of_atoms": 0.515}, {"formula": "NH3·H2O", "space_group": "Pbca", "share_of_atoms": 0.206, "formation_energy_eV_per_atom": -0.675}, {"formula": "NH4CH2O2N", "space_group": "Ibam", "share_of_atoms": 0.162, "formation_energy_eV_per_atom": -0.731, "structure_is_from": "the Materials Project"}, {"formula": "NH3", "space_group": "P2_13", "share_of_atoms": 0.118, "formation_energy_eV_per_atom": -0.365, "structure_is_from": "the Materials Project"}], "energy_above_that_mixture_meV_per_atom": 413}, "measured": ["Measured at 150 K: a = 6.141 Å, b = 8.679 Å, c = 14.219 Å, α = 84.70°, β = 83.15° and γ = 74.52° (Broman et al., The Journal of organic chemistry, 2014; COD 4029100). The relaxed volume is 4.5% smaller. In the measured cell, the relaxed fractional coordinates put every atom but H within 0.13 Å of its measured place, and every H within 0.26 Å. A measured place of H is often rough, above all where it was found with X-rays, which hardly see H and put it too near the atom that it is bonded to."], "notes_on_the_results": {"notes": ["DFT reaches this structure both by itself and after a learned potential has taken the relaxation's first steps. No distortion of lower symmetry was looked for, except any that an order of spins or orbitals brings, so the crystal may be unstable against one.", "The strongest bonds, judged by their lengths, form separate C₁₈H₁₁O₂N₃ groups, and the shortest contact between those is H–O at 2.18 Å. Between atoms other than H it is C–N at 3.00 Å.", "No moments survive from a start with parallel spins.", "The band gap is direct, at the zone-boundary point k = (0.5, 0, 0.5). The conduction bands are as low at the zone-boundary point k = (0.5, 0, 0), to within 0.01 eV. Here k is in the reciprocal axes of the conventional cell.", "In our tests on crystals of molecules, so narrow a gap in r²SCAN+rVV10 was typically 25 to 40% narrower than HSE06's, which may itself be too narrow."]}, "run_times": {"relaxation_and_ground_state": ["The learned potential PET-MAD, first guess at the structure, which DFT may not use (68 atoms): 81 s on 4 vCPUs (AMD EPYC).", "r²SCAN+rVV10 single point, 2 runs (68 atoms, spin-polarised): 33 s (16 k-points) and 42 s (18 k-points) on 16 vCPUs (Intel Xeon).", "r²SCAN+rVV10 relaxation, 4 runs (68 atoms): from 22 s (16 k-points, 2 steps) to 2.7 min (18 k-points, 12 steps) on 16 vCPUs, summing to 5.3 min.", "r²SCAN+rVV10 single point with band energies, 2 runs (68 atoms, 16 k-points): 31 s (bands at 14 k-points) and 55 s (bands at 71 k-points) on 16 vCPUs.", "Together these used 2.2 vCPU-hours."]}}